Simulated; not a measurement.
{"formula": "Y3Zn2In9", "space_group": "Immm", "property": "optical response and colour of a metal", "method": {"name": "r²SCAN", "program": "dft", "known_error": "In our tests on 21 metals, its reflectance near 633 nm missed the measured one by 4 percentage points in the median, but by 19 to 28 in copper, TiN and AuAl₂, and in an earlier test by 38 in VN."}, "notes": ["The spectrum is that of independent particles, without local fields or spin–orbit coupling. The free electrons' damping isn't calculated, but taken as 0.1 eV. The transitions between bands are smeared by 0.1 eV, and their lifetimes, which would smooth peaks and dips, are left out.", "A reflectance is a flat surface's at normal incidence, and the colour is that of its mirror reflection in daylight. They and ε are means over polarisations. The film is free-standing and has that mean ε, and the sunlight is AM1.5G. The sphere is far smaller than the wavelength, and a value for a range is a mean over photon energy. The dip is the lowest clear local minimum from 390 to 750 nm, and its place is only rough.", "The lowest plasmon is taken as the first energy at which ε₁ rises through zero with an ε₂ under 2, or under 5 if that zero is sharp. The strongest peak of energy loss can lie far higher. Over 8 eV ε₁ often grazes zero, so the plasmon can be many eV wide, and another zero could have counted. Its energy hasn't been tested against measurement."], "structure": {"cell": {"a": 4.503, "b": 11.443, "c": 13.003}, "sites": [["Y", "2a", 0, 0, 0], ["Y", "4i", 0, 0, 0.3153], ["Zn", "4h", 0, 0.1803, 0.5], ["In", "2d", 0.5, 0, 0.5], ["In", "8l", 0, 0.2858, 0.1401], ["In", "8l", 0, 0.3748, 0.354]], "relaxed_in": "r²SCAN", "starting_structure": "a guess, made by putting other elements into a known structure and scaling its cell"}, "values": {"unscreened_plasma_energy_of_free_electrons_eV": 3.71, "least_unscreened_plasma_energy_over_polarisations_eV": 3.33, "polarisation_of_plasmon_and_onset": "along a", "lowest_plasmon_eV": 12.06, "interband_onset_eV": null, "reflectance_percent": {"450 nm": 66, "550 nm": 65, "633 nm": 65, "650 nm": 66}, "permittivity_at_633_nm": {"ε1": -8.1, "ε2": 30}, "dip_in_reflectance": {"wavelength_nm": 520, "reflectance_percent": 64}, "interband_ε2": {"0.5 eV": 106, "0.75 eV": 75, "1 eV": 63, "1.25 eV": 44, "1.5 eV": 37, "2 eV": 29, "3 eV": 17, "5 eV": 4.5}, "plasmonic_quality_−ε1/ε2_at_633_nm": 0.27, "colour_CIELAB": {"L*": 85, "a*": 1, "b*": -1, "C*": 1}, "sunlight_absorbed_by_an_opaque_piece_percent": 32, "daylight_through_a_10_nm_film_percent": 15, "width_of_hyperbolic_range_eV": 0.0, "absorption_of_a_small_sphere_in_water_um2_per_um3": {"400 to 700 nm": 11, "700 to 1350 nm": 3.3}, "mean_interband_ε2_from_800_to_2500_nm": 61}, "ground_state": {"method": "r²SCAN", "program": "dft", "energy_above_hull_meV_per_atom": 126, "magnetic_order": "none"}, "notes_on_the_results": {"notes": ["The free electrons' plasma energy is 3.71 eV (4.0 along a, 3.7 along b and 3.3 along c). The plasmon is given for light polarised along a, where the crystal conducts best. With the transitions between bands, the lowest plasmon lies at 12.06 eV, where that polarisation's ε₁ rises through zero and ε₂, with the free electrons' part, is 0.18.", "For light polarised along a, the ε₂ of the transitions between bands is already over 1 at 0.3 eV, the lowest energy that is looked at, so no onset is given. A clear window, in which it stays under 1 just above the plasmon, is looked for only where the plasmon lies under 5 eV.", "At 633 nm, depending on the polarisation, it reflects 65% along a, 68% along b and 63% along c, a contrast of 5 points.", "The absorption of a small sphere of it in water has no strong, clear peak between 0.5 and 5 eV, but rises to 78 μm² per μm³ by 5 eV. The sphere's plasmon needs ε₁ near −3.5 and a small ε₂.", "From 1.22 eV to 1.28 eV, ε₁ is negative for one polarisation and positive for another. But to count as hyperbolic it has to be larger in size than ε₂ in both, and no such range is 0.05 eV wide. Within that stretch it comes nearest at 1.24 eV, where ε is −4.1 + 41i along a, −31 + 47i along b and 0.45 + 45i along c."]}, "run_times": {"this_property": ["r²SCAN single point with independent-particle optics (14 atoms, 192 k-points, 198 bands, k·p interpolation between the k-points): 4.2 min on 4 vCPUs (AMD EPYC)."]}}